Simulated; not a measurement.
{"formula": "C12H12CdCl2N2O2", "space_group": "P-1", "property": "phonon spectrum", "method": {"name": "harmonic phonons by finite displacements in r²SCAN+rVV10", "program": "The DFT code for the forces and phonopy 4.13 for the interpolation, with our own scripts for the force constants and sums", "known_error": "In our tests of r²SCAN on insulators without moments, the highest optical frequency at Γ, without any longitudinal shift, was typically 1.3% from the measured one (91 crystals) and the entropy at 298 K 1.2% (62), with nine in ten within about 6 and 4%, but one soft polar mode was 30% too low."}, "notes": ["The force constants are from frozen waves at 8 distinct wavevectors, on a superlattice that is at least 7 Å across.", "The LO–TO splitting is from Born charges and ε∞ found by perturbation theory with r²SCAN.", "The sums over the modes are given whether or not the crystal survives to each temperature, and leave out anharmonicity and thermal expansion.", "An instability between the calculated wavevectors could be missed, as could a weak one to a uniform strain.", "The Debye temperature is that of a Debye spectrum with the same mean frequency, and can lie far from the usual one, which rests on the sound waves.", "Wavevectors q are in the reciprocal axes of the conventional cell.", "The remaining notes are on the crystal's structure and ground state.", "The gap in r²SCAN+rVV10 is typically 20 to 30% too narrow, by our tests."], "caution": "Some of these results are doubtful; see the notes after them.", "structure": {"cell": {"a": 3.853, "b": 7.893, "c": 9.94, "alpha": 84.09, "beta": 82.65, "gamma": 83.68}, "sites": [["N", "2i", 0.0152, 0.2154, 0.8044], ["H", "2i", 0.0288, 0.6018, 0.0533], ["H", "2i", 0.0793, 0.9075, 0.6972], ["H", "2i", 0.1955, 0.5969, 0.766], ["H", "2i", 0.184, 0.41, 0.3173], ["H", "2i", 0.4068, 0.6062, 0.1332], ["H", "2i", 0.3437, 0.7023, 0.5309], ["Cd", "1a", 0, 0, 0], ["C", "2i", 0.0201, 0.5129, 0.7345], ["C", "2i", 0.1206, 0.6152, 0.1507], ["C", "2i", 0.1922, 0.2409, 0.6866], ["C", "2i", 0.2687, 0.9464, 0.6127], ["C", "2i", 0.3564, 0.1147, 0.5943], ["C", "2i", 0.4128, 0.8327, 0.519], ["O", "2i", 0.2223, 0.4048, 0.6365], ["Cl", "2i", 0.4186, 0.178, 0.1001]], "relaxed_in": "r²SCAN+rVV10", "starting_structure": "a measured one from the Crystallography Open Database"}, "values": {"has_imaginary_modes": false, "highest_frequency_cm-1": 3201, "optical_frequencies_at_gamma_cm-1": [59, 61, 83, 101, 108, 111, 127, 127, 137, 145, 153, 156, 175, 188, 189, 193, 198, 211, 214, 228, 259, 263, 357, 413, 424, 480, 502, 515, 642, 685, 698, 736, 761, 763, 779, 838, 843, 873, 884, 926, 934, 948, 951, 996, 999, 1002, 1004, 1013, 1014, 1043, 1110, 1113, 1114, 1116, 1151, 1212, 1214, 1217, 1255, 1258, 1272, 1278, 1342, 1345, 1359, 1369, 1394, 1394, 1437, 1473, 1478, 1513, 1515, 1539, 1589, 1637, 1647, 1650, 3052, 3052, 3058, 3059, 3100, 3101, 3116, 3117, 3182, 3183, 3200, 3201], "frequencies_at_zone_boundary_cm-1": {"q = (0, 1/2, 0)": [30, 46, 47, 53, 66, 72, 94, 99, 110, 117, 137, 137, 147, 156, 165, 173, 178, 185, 196, 200, 216, 218, 234, 259, 259, 356, 416, 424, 482, 496, 514, 642, 686, 700, 737, 761, 763, 779, 836, 842, 875, 884, 925, 933, 951, 954, 996, 998, 1004, 1004, 1013, 1013, 1043, 1110, 1114, 1120, 1122, 1150, 1211, 1216, 1219, 1256, 1259, 1275, 1278, 1341, 1352, 1355, 1369, 1396, 1397, 1439, 1473, 1478, 1514, 1516, 1541, 1589, 1640, 1646, 1648, 3052, 3053, 3058, 3059, 3100, 3101, 3116, 3117, 3182, 3183, 3200, 3201], "q = (0, 0, 1/2)": [31, 45, 49, 62, 65, 67, 86, 92, 123, 126, 133, 138, 144, 156, 168, 179, 182, 192, 194, 198, 211, 215, 227, 260, 260, 358, 416, 425, 482, 501, 515, 642, 685, 699, 737, 762, 762, 779, 838, 843, 873, 884, 926, 935, 948, 952, 997, 998, 1002, 1004, 1013, 1014, 1043, 1110, 1113, 1114, 1116, 1151, 1212, 1214, 1216, 1256, 1257, 1274, 1276, 1341, 1351, 1357, 1369, 1392, 1396, 1437, 1473, 1478, 1513, 1515, 1540, 1590, 1647, 1650, 1652, 3052, 3052, 3058, 3059, 3100, 3101, 3116, 3117, 3182, 3183, 3200, 3201], "q = (0, 1/2, 1/2)": [37, 40, 52, 55, 63, 66, 85, 109, 121, 125, 129, 132, 146, 155, 163, 168, 177, 191, 196, 199, 216, 220, 234, 262, 263, 356, 416, 424, 482, 496, 514, 642, 686, 700, 737, 761, 763, 779, 837, 841, 875, 884, 925, 933, 951, 952, 996, 997, 1005, 1005, 1013, 1014, 1043, 1110, 1111, 1119, 1122, 1150, 1212, 1215, 1220, 1257, 1257, 1275, 1275, 1342, 1350, 1359, 1370, 1395, 1397, 1439, 1473, 1478, 1514, 1515, 1541, 1590, 1644, 1644, 1648, 3052, 3052, 3058, 3059, 3100, 3101, 3116, 3117, 3182, 3183, 3200, 3201], "q = (1/2, 0, 1/2)": [57, 60, 81, 81, 89, 98, 99, 115, 123, 126, 148, 157, 158, 164, 166, 170, 173, 188, 191, 209, 221, 228, 232, 266, 269, 360, 414, 428, 480, 501, 510, 641, 685, 707, 736, 761, 762, 781, 836, 841, 871, 885, 925, 933, 947, 949, 998, 1001, 1003, 1006, 1012, 1013, 1042, 1104, 1110, 1114, 1120, 1149, 1209, 1212, 1215, 1251, 1252, 1268, 1272, 1341, 1344, 1361, 1371, 1391, 1395, 1440, 1476, 1490, 1505, 1505, 1541, 1590, 1637, 1644, 1647, 3055, 3055, 3060, 3062, 3099, 3099, 3115, 3116, 3182, 3184, 3200, 3201], "q = (1/2, 1/2, 1/2)": [62, 70, 82, 83, 92, 97, 101, 117, 118, 123, 147, 159, 162, 163, 169, 171, 171, 179, 189, 212, 226, 229, 233, 262, 262, 363, 417, 428, 482, 496, 509, 641, 685, 709, 737, 760, 762, 782, 834, 840, 872, 885, 925, 932, 947, 950, 998, 998, 1005, 1005, 1013, 1013, 1040, 1105, 1110, 1114, 1120, 1148, 1209, 1215, 1215, 1252, 1252, 1268, 1272, 1341, 1347, 1355, 1369, 1395, 1397, 1438, 1477, 1490, 1505, 1506, 1541, 1590, 1637, 1642, 1648, 3055, 3055, 3060, 3062, 3099, 3099, 3115, 3116, 3182, 3184, 3200, 3201], "q = (1/2, 1/2, 0)": [65, 72, 77, 84, 90, 100, 104, 110, 111, 134, 151, 152, 161, 162, 163, 169, 175, 182, 186, 209, 226, 231, 236, 260, 268, 363, 416, 428, 480, 497, 509, 641, 685, 709, 737, 760, 762, 782, 835, 839, 872, 886, 925, 932, 947, 950, 997, 1000, 1005, 1006, 1012, 1013, 1040, 1105, 1110, 1115, 1119, 1148, 1209, 1212, 1217, 1250, 1253, 1267, 1273, 1341, 1342, 1359, 1369, 1395, 1397, 1439, 1476, 1489, 1503, 1508, 1541, 1590, 1637, 1642, 1648, 3054, 3055, 3060, 3062, 3099, 3099, 3115, 3116, 3182, 3184, 3200, 3201], "q = (1/2, 0, 0)": [66, 68, 71, 75, 80, 103, 105, 111, 117, 141, 154, 157, 158, 162, 165, 167, 169, 192, 193, 210, 219, 228, 233, 263, 264, 361, 414, 428, 482, 500, 511, 641, 685, 706, 735, 761, 762, 781, 836, 841, 871, 885, 925, 934, 947, 950, 999, 1000, 1002, 1006, 1012, 1013, 1042, 1104, 1111, 1113, 1119, 1149, 1208, 1213, 1215, 1250, 1253, 1267, 1273, 1339, 1349, 1358, 1371, 1391, 1395, 1440, 1477, 1489, 1503, 1507, 1541, 1590, 1637, 1644, 1648, 3055, 3055, 3060, 3062, 3099, 3099, 3115, 3116, 3182, 3184, 3200, 3201]}, "dispersion_cm-1": {"(ζ, 0, 0)": {"ζ = 0": [0, 0, 0, 59, 61, 84, 101, 109, 111, 127, 129, 137, 145, 154, 156, 177, 189, "…", 3117, 3182, 3183, 3200, 3201], "ζ = 1/4*": [46, 50, 66, 70, 78, 83, 98, 103, 113, 131, 141, 152, 161, 167, 173, "…", 3116, 3182, 3183, 3200, 3201], "ζ = 1/2": [66, 68, 71, 75, 80, 103, 105, 111, 117, 141, 153, 157, 158, 162, 165, "…", 3116, 3182, 3184, 3200, 3201]}, "(0, ζ, 0)": {"ζ = 0": [0, 0, 0, 59, 61, 84, 102, 110, 111, 127, 128, 137, 145, 154, 156, 176, 188, "…", 3117, 3182, 3183, 3200, 3201], "ζ = 1/4*": [18, 34, 45, 54, 61, 76, 97, 103, 112, 122, 134, 138, 145, 156, 159, "…", 3117, 3182, 3183, 3200, 3201], "ζ = 1/2": [30, 46, 47, 53, 66, 72, 94, 99, 110, 117, 137, 137, 147, 156, 165, "…", 3117, 3182, 3183, 3200, 3201]}, "(0, 0, ζ)": {"ζ = 0": [0, 0, 0, 59, 61, 84, 103, 111, 118, 127, 131, 137, 145, 154, 156, 175, 188, "…", 3117, 3182, 3183, 3200, 3201], "ζ = 1/4*": [19, 29, 38, 54, 63, 79, 95, 104, 118, 128, 132, 139, 142, 156, 163, "…", 3117, 3182, 3183, 3200, 3201], "ζ = 1/2": [31, 45, 49, 62, 65, 67, 86, 92, 123, 126, 133, 138, 144, 156, 168, "…", 3117, 3182, 3183, 3200, 3201]}}, "density_of_states": {"bin_width_cm-1": 200, "percent_of_modes": [21, 7, 5, 8, 11, 11, 14, 8, 3, 0, 0, 0, 0, 0, 0, 11, 2]}, "mean_frequency_cm-1": 1088, "mean_frequency_by_element_cm-1": {"N": 696, "H": 1699, "Cd": 101, "C": 867, "O": 556, "Cl": 161}, "debye_temperature_of_the_mean_frequency_K": 2087, "widest_gap_cm-1": 1399, "branch_groups": [{"branches": 23, "range_cm-1": [0, 236], "kinetic_energy_percent": {"C": 34, "Cl": 26, "Cd": 13, "O": 10}}, {"branches": 2, "range_cm-1": [258, 269], "kinetic_energy_percent": {"C": 50, "N": 28, "H": 13}}, {"branches": 1, "range_cm-1": [356, 363], "kinetic_energy_percent": {"C": 56, "N": 22, "H": 14}}, {"branches": 1, "range_cm-1": [413, 417], "kinetic_energy_percent": {"C": 56, "O": 22, "N": 13}}, {"branches": 1, "range_cm-1": [424, 428], "kinetic_energy_percent": {"C": 73, "H": 26}}, {"branches": 1, "range_cm-1": [479, 482], "kinetic_energy_percent": {"C": 74, "N": 11}}, {"branches": 1, "range_cm-1": [496, 502], "kinetic_energy_percent": {"C": 60, "O": 16, "H": 13, "N": 11}}, {"branches": 1, "range_cm-1": [509, 515], "kinetic_energy_percent": {"C": 70, "H": 19}}, {"branches": 1, "range_cm-1": [641, 642], "kinetic_energy_percent": {"C": 93}}, {"branches": 1, "range_cm-1": [685, 686], "kinetic_energy_percent": {"C": 80, "H": 10}}, {"branches": 1, "range_cm-1": [698, 709], "kinetic_energy_percent": {"C": 66, "H": 24}}, {"branches": 1, "range_cm-1": [735, 737], "kinetic_energy_percent": {"C": 86}}, {"branches": 2, "range_cm-1": [760, 763], "kinetic_energy_percent": {"C": 49, "O": 24, "N": 19}}, {"branches": 1, "range_cm-1": [779, 782], "kinetic_energy_percent": {"C": 82, "H": 13}}, {"branches": 2, "range_cm-1": [834, 843], "kinetic_energy_percent": {"H": 81, "C": 13}}, {"branches": 1, "range_cm-1": [871, 875], "kinetic_energy_percent": {"H": 79, "C": 20}}, {"branches": 1, "range_cm-1": [884, 886], "kinetic_energy_percent": {"H": 56, "C": 43}}, {"branches": 2, "range_cm-1": [924, 935], "kinetic_energy_percent": {"C": 38, "N": 30, "O": 29}}, {"branches": 2, "range_cm-1": [947, 958], "kinetic_energy_percent": {"C": 61, "O": 27}}, {"branches": 6, "range_cm-1": [996, 1014], "kinetic_energy_percent": {"C": 43, "H": 37, "N": 13}}, {"branches": 1, "range_cm-1": [1040, 1044], "kinetic_energy_percent": {"C": 72, "H": 25}}, {"branches": 4, "range_cm-1": [1104, 1124], "kinetic_energy_percent": {"C": 49, "H": 39}}, {"branches": 1, "range_cm-1": [1148, 1152], "kinetic_energy_percent": {"H": 67, "C": 30}}, {"branches": 3, "range_cm-1": [1208, 1220], "kinetic_energy_percent": {"H": 88}}, {"branches": 2, "range_cm-1": [1250, 1259], "kinetic_energy_percent": {"H": 87, "C": 11}}, {"branches": 2, "range_cm-1": [1267, 1278], "kinetic_energy_percent": {"H": 49, "C": 45}}, {"branches": 3, "range_cm-1": [1339, 1361], "kinetic_energy_percent": {"H": 63, "C": 34}}, {"branches": 1, "range_cm-1": [1369, 1371], "kinetic_energy_percent": {"C": 64, "H": 32}}, {"branches": 2, "range_cm-1": [1391, 1398], "kinetic_energy_percent": {"C": 53, "H": 40}}, {"branches": 1, "range_cm-1": [1437, 1440], "kinetic_energy_percent": {"C": 68, "H": 30}}, {"branches": 2, "range_cm-1": [1473, 1490], "kinetic_energy_percent": {"H": 91}}, {"branches": 2, "range_cm-1": [1503, 1516], "kinetic_energy_percent": {"H": 91}}, {"branches": 1, "range_cm-1": [1539, 1541], "kinetic_energy_percent": {"C": 62, "H": 35}}, {"branches": 1, "range_cm-1": [1589, 1590], "kinetic_energy_percent": {"C": 87}}, {"branches": 3, "range_cm-1": [1637, 1653], "kinetic_energy_percent": {"C": 75, "N": 18}}, {"branches": 4, "range_cm-1": [3052, 3062], "kinetic_energy_percent": {"H": 95}}, {"branches": 2, "range_cm-1": [3099, 3101], "kinetic_energy_percent": {"H": 91}}, {"branches": 2, "range_cm-1": [3115, 3117], "kinetic_energy_percent": {"H": 90}}, {"branches": 2, "range_cm-1": [3182, 3184], "kinetic_energy_percent": {"H": 92}}, {"branches": 2, "range_cm-1": [3200, 3201], "kinetic_energy_percent": {"H": 92}}], "zero_point_energy_meV_per_atom": 202.3, "vibrational_free_energy_meV_per_atom": {"50 K": 202, "100 K": 201, "200 K": 195, "298 K": 185, "600 K": 136, "1000 K": 34}, "vibrational_entropy_J_per_K_mol_atoms": {"50 K": 1.2, "100 K": 3.6, "200 K": 7.8, "298 K": 11.1, "600 K": 19.9, "1000 K": 29.0}, "isochoric_heat_capacity_J_per_K_mol_atoms": {"50 K": 2.3, "100 K": 4.7, "200 K": 7.3, "298 K": 9.6, "600 K": 15.7, "1000 K": 19.7}, "isochoric_specific_heat_at_298_K_J_per_g_K": 0.748, "mean_on_site_force_constant_N_per_m": {"N": 600, "H": 231, "Cd": 90, "C": 801, "O": 460, "Cl": 61}, "rms_displacement_along_one_axis_at_298_K_Å": null, "rms_displacement_along_one_axis_at_0_K_Å": null, "rms_displacement_by_axis_at_298_K_Å": null}, "ground_state": {"method": "r²SCAN+rVV10", "program": "dft", "energy_above_hull_meV_per_atom": 215, "magnetic_order": "none"}, "notes_on_the_results": {"notes": ["No mode is imaginary at the wavevectors that were calculated. Between them the interpolation dips to 4i cm⁻¹ in a few modes, which is probably its own error.", "The optical frequencies at Γ are without the shift of the longitudinal modes, which takes none above the highest.", "The zone's boundary is listed only where a wave doubles the cell. The softest mode there has 43% of its kinetic energy on Cd, 25% on C and 22% on Cl, and moves the atoms mostly along a.", "The displacements are unsettled and may be far off, and the sums at 50 to 200 K are less sure than the rest, since they rest on the longest waves, which the interpolation makes too soft.", "The dispersion's lines are in the reciprocal axes of the conventional cell, and run from Γ up to the wave that doubles the primitive cell. A point with * is interpolated, which is least sure for the lowest branches, and can make a real mode imaginary. At ζ = 0 the longitudinal modes have their shift for that direction. On a superlattice under 10 Å across, a low mode with * can be off by half or more, as one was in our test of HfVGe. Here the interpolation may well make the lowest modes too soft. Only the lowest and the highest modes are listed, and … stands for the rest."]}, "run_times": {"this_property": ["r²SCAN+rVV10 single point, 438 runs: from 6 s (31 atoms, 64 k-points) to 29 s (62 atoms, 32 k-points) on 16 vCPUs, summing to 2.0 h.", "r²SCAN DFPT permittivity and Born charges with their ground state (31 atoms, 36 k-points, further k-points of its own for the field's response): 38 s on 16 vCPUs (Intel Xeon).", "phonopy, phonon spectrum and thermal properties from given force constants (31 atoms): 17 s on 4 vCPUs (AMD EPYC).", "phonopy, phonon density of states from given force constants (31 atoms): 7 s on 4 vCPUs (AMD EPYC).", "phonopy, phonon dispersion from given force constants (31 atoms): 2 s on 4 vCPUs (AMD EPYC).", "Together these used 32 vCPU-hours."]}}